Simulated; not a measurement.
{"formula": "LaN", "space_group": "Pmmn", "property": "elastic stiffness", "method": {"name": "r²SCAN, from the stresses under strains of about 1% with the atoms relaxed, at 0 K", "program": "dft", "known_error": "In our tests of r²SCAN on semiconductors and insulators without moments, the bulk modulus was typically 6% from the measured one (167 crystals), and the shear modulus 4%, mostly too high (57). The strained cells have tetrahedra with Blöchl's correction."}, "notes": ["The constants are the independent ones, in Voigt's notation, with x along a and y in the plane of a and b.", "The first three moduli are a polycrystal's, as Hill's means of Reuss's and Voigt's bounds, and they give the sound speeds and the Debye temperature. The hydrostatic bulk modulus is a single crystal's, in the limit of zero pressure. The minimum conductivity is Cahill's estimate of what vibrations alone would carry in the same solid fully disordered, at high temperature, and isn't the crystal's.", "An elastically stable crystal can still have unstable vibrations.", "The remaining notes are on the crystal's structure and ground state.", "A real form can lie above another if it is made at high pressure or temperature. DFT can also misrank two forms, as r²SCAN puts rutile above anatase, and hcp Co above bcc."], "caution": "Some of these results are doubtful; see the notes after them.", "values": {"bulk_modulus_GPa": 121, "shear_modulus_GPa": 43.7, "young_modulus_GPa": 117, "poisson_ratio": 0.34, "elastically_stable": true, "elastic_constants_GPa": {"C11": 204, "C12": 93.2, "C13": 59.7, "C22": 203, "C23": 87.6, "C33": 202, "C44": 65.1, "C55": 11.0, "C66": 75.2}, "density_g_per_cm3": 6.79, "hydrostatic_bulk_modulus_GPa": 120, "bulk_modulus_bounds_GPa": [120, 121], "shear_modulus_bounds_GPa": [32.7, 54.8], "universal_anisotropy_index": 3.4, "bulk_over_shear_modulus": 2.76, "young_moduli_along_x_y_z_GPa": [158, 140, 162], "linear_compressibilities_along_x_y_z_per_TPa": [2.99, 2.22, 3.1], "longitudinal_sound_speed_km_per_s": 5.14, "transverse_sound_speed_km_per_s": 2.54, "mean_sound_speed_km_per_s": 2.85, "debye_temperature_K": 320, "minimum_lattice_thermal_conductivity_W_per_m_K": 0.81}, "measured": ["The measured bulk modulus is 135 GPa, at 300 K, by high-pressure x-ray diffraction, on a powder, for the crystal whose published structure has space group Fm-3m (Schneider et al., Journal of Applied Physics, 2012).", "A bulk modulus that is fitted to volumes under pressure depends on how fast the fit lets it rise with pressure, and can be off by several per cent. At room temperature it also tends to lie below its value at 0 K.", "Measured on LaN (B1, Fm-3m): Debye temperature 300 K (calorimetric, computed per mole of metal atoms, not per mole of all atoms, low-temperature specific heat).", "Measured on LaN (Fm-3m): Debye temperature 300 K (calorimetric).", "Measured on LaN (B1, Fm-3m): Debye temperature 300 K (calorimetric, computed per mole of metal atoms only, low-temperature specific heat).", "Measured on LaN (Fm-3m): bulk modulus 135.5 GPa (powder, high-pressure XRD).", "Measured on LaN (Fm-3m): density 6.9 g/cm³ (X-ray density).", "Measured on LaN (Fm-3m): density 6.73 g/cm³."], "structure": {"origin_choice": 2, "cell": {"a": 3.761, "b": 5.29, "c": 3.759}, "sites": [["La", "2a", 0.25, 0.25, 0.2437], ["N", "2b", 0.25, 0.75, 0.2181]], "relaxed_in": "r²SCAN", "starting_structure": "a calculated one from the Alexandria database"}, "ground_state": {"method": "r²SCAN", "program": "dft", "energy_above_hull_meV_per_atom": 11, "magnetic_order": "none"}, "notes_on_the_results": {"notes": ["The crystal is so anisotropic that its polycrystal's shear modulus, and what follows from that, is only a rough guide.", "The remaining notes are on the crystal's structure and ground state.", "The crystal lies 11 meV per atom above another structure of this formula, one from our own calculations in space group I4mm.", "In r²SCAN, a gap as narrow as this crystal's is often half the real one, or less."]}, "run_times": {"this_property": ["r²SCAN relaxation in a fixed cell for the elastic constants, 7 runs (4 atoms, 5,600 k-points): from 13 s (1 step) to 52 s (9 steps) on 16 vCPUs (AMD EPYC), summing to 3.5 min.", "r²SCAN single point for the elastic constants (4 atoms, 5,600 k-points): 14 s on 16 vCPUs (AMD EPYC).", "Together these used 60 vCPU-minutes."]}}